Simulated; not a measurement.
{"material": "ZrO2 with Ce on 6.25% of the cation sites, stress-free", "series": ["Fluorite oxides with 2 Ce on cation sites, in a cell of 32 formula units, stress-free: the host changes", "ZrO2 with 2 X on cation sites, in a cell of 32 formula units, stress-free: the element X changes", "ZrO2 with n Ce on cation sites, in a cell of 32 formula units, stress-free: the number n changes", "ZrO2 with 2 Ce on cation sites, in a cell of 32 formula units, stress-free: the dopants' arrangement changes"], "method": "Plane-wave PAW DFT in our DFT code, with static nuclei, in a neutral periodic cell of 32 formula units, Zr30Ce2O64. Structures were searched with the learned potential PET-MAD, which also proposed the steps, and relaxed on r²SCAN+rVV10's forces at the k-point (¼, ¼, ¼). Values in r²SCAN, PBEsol and LDA are each relaxed again in that functional, on its own lattice, and HSE06's are single points on the r²SCAN+rVV10 structures. Energies, gaps and charges are taken on four k-points that include Γ, after a search for lower electronic states, which also tries spin in the main method, and in the others if the gap is narrow. A gap is between the last filled and the first empty level there, a defect's included. The smooth cutoff is centred at 570 eV, or 510 eV in HSE06. The cell's edges are free and its angles held, but for the monoclinic phase's own. The polar phase's long axis is a, its polar and spacer layers alternate along b, and its polar axis is c. Space groups are those of the pure oxides. Each phase was tested for a plateau by relaxing its atoms further, towards 0.001 eV/Å, and then its cell if they moved, and any fall of over 0.5 meV per formula unit was kept. The cations are in one fixed quasi-random arrangement. Coordinations are Hoppe's effective ones, with their weighted bond lengths. The search for the tetragonal phase leans against forms in which Hf and Zr lose their eighth bond, and of two searches for a sevenfold phase, one that keeps it whole is preferred to one that half collapses. Two cells' levels are lined up by the mean electrostatic potential at their O atoms. There is no vibrational, surface or interface energy.", "known_errors": ["The checks against measurements give mean differences, for r²SCAN+rVV10 unless another method is named. Our marks were set beforehand. A value's is in brackets, and changes between compositions or stresses have to be within 50% of their size, with 80% going the right way.", "The polar phase's lattice constants, against measured ones of HfO2 with Ce, Y or Zr and of ZrO2: 0.6% off on 16 values (mark 1%). This met our marks.", "The HSE06 gap, against a film of Hf0.5Zr0.5O2: 6% too high on 1 value (mark 10%). This met our marks.", "The tetragonal phase's energy over the monoclinic's at 0 K, against the heats of that change in hot HfO2 and ZrO2: 28% too high on 2 values (mark 30%); the change is 98% off. This missed our marks.", "Whether the dopants with which one lab found a high remanent polarisation (Y, La, Sr, Ba, Nd, Sm and Er) favour polar over monoclinic HfO2, at 6.25%, more than those with a low one (Al, Ga, In, Mg, Co and Ni): 42 of 42 pairs go the right way. This met our marks. The order within either group wasn't tested.", "Which way HfO2's phases move with more Y, Sr, Ba, Mg or Ce, against experiment: 5 of 6 go the right way. This met our marks. The wrong one is Mg's.", "Other dopants weren't checked, nor the effects of vacancies or strain.", "VASP's r²SCAN+rVV10 differs by 6% on 23 energies (of 36 meV per formula unit on average).", "In undoped crystals, on 33 energies (of 47 meV per formula unit on average), the differences from the RPA are 6% for r²SCAN+rVV10, 33% for r²SCAN, 13% for PBEsol, 35% for LDA and 50% for HSE06.", "A doped cell's stress-free phases are searched twice, the second time harder. So a lower form may remain.", "Another quasi-random arrangement of the dopants changed 84 energies between phases by 24% on average, and 28 meV per formula unit at most."], "energy_over_the_polar_phase_meV_per_formula_unit": {"monoclinic (P2₁/c)": {"r²SCAN+rVV10": -20.3, "r²SCAN": -36.8, "PBEsol": -39.4, "LDA": -25.1, "HSE06": -49.5, "methods_agree_on_the_sign": "yes"}, "antipolar orthorhombic (Pbca)": {"r²SCAN+rVV10": -9.7, "r²SCAN": -5.8, "PBEsol": -7.2, "LDA": -9.1, "HSE06": -3.3, "methods_agree_on_the_sign": "yes"}, "tetragonal (P4₂/nmc)": {"r²SCAN+rVV10": 16.4, "r²SCAN": 21.1, "PBEsol": 14.2, "LDA": -3.9, "HSE06": 22.5, "methods_agree_on_the_sign": "no"}}, "lowest_of_these": {"r²SCAN+rVV10": "monoclinic", "r²SCAN": "monoclinic", "PBEsol": "monoclinic", "LDA": "monoclinic", "HSE06": "monoclinic"}, "r²SCAN+rVV10_over_the_polar_phase_in_two_other_quasi_random_arrangements_searched_once_meV_per_formula_unit": [{"monoclinic": -21.6, "antipolar": -11.1, "tetragonal": 19.0}, {"monoclinic": -21.0, "antipolar": -10.1, "tetragonal": 15.9}], "changes": {"from": "ZrO2, stress-free", "the monoclinic (P2₁/c) phase's energy over the polar phase's, in meV per formula unit": {"r²SCAN+rVV10": 13.9, "r²SCAN": 13.6, "PBEsol": 13.3, "LDA": 14.4, "HSE06": 13.2, "methods_agree_on_the_sign": "yes"}, "the antipolar orthorhombic (Pbca) phase's energy over the polar phase's, in meV per formula unit": {"r²SCAN+rVV10": 4.1, "r²SCAN": 4.2, "PBEsol": 4.0, "LDA": 4.1, "HSE06": 4.1, "methods_agree_on_the_sign": "yes"}, "the tetragonal (P4₂/nmc) phase's energy over the polar phase's, in meV per formula unit": {"r²SCAN+rVV10": -10.4, "r²SCAN": -9.3, "PBEsol": -11.8, "LDA": -14.0, "HSE06": -9.2, "methods_agree_on_the_sign": "yes"}, "the polar phase's gap, in eV": {"r²SCAN+rVV10": -2.02, "r²SCAN": -2.07, "PBEsol": -1.77, "LDA": -1.75, "HSE06": -1.53, "methods_agree_on_the_sign": "yes"}, "the polar phase's last filled and first empty levels, in eV": {"HSE06": [0.01, -1.52]}}, "phases": {"polar orthorhombic (Pca2₁)": {"search": "PET-MAD relaxed 51 starts, of which 51 kept this phase, and r²SCAN+rVV10 refined 2.", "r²SCAN+rVV10": {"a_b_c_A": [5.289, 5.088, 5.11], "volume_per_cation_site_A3": 34.37, "by_element": {"Ce": {"coordination": 6.7, "bond_A": 2.265, "bader_charge_e": 2.41}, "Zr": {"coordination": 6.7, "bond_A": 2.149, "bader_charge_e": 2.69}, "O": {"coordination": 3.4, "bond_A": 2.153, "bader_charge_e": -1.34}}, "mean_anion_shifts_from_fluorite_A": {"tetragonal_along_a": 0.353, "polar_along_c": 0.279, "antipolar_along_c": 0.275}, "rms_shift_from_the_pure_phase_A": 0.07}, "r²SCAN": {"a_b_c_A": [5.305, 5.098, 5.125]}, "PBEsol": {"a_b_c_A": [5.274, 5.077, 5.098]}, "LDA": {"a_b_c_A": [5.229, 5.043, 5.059]}, "gap_eV": {"r²SCAN+rVV10": 2.38, "r²SCAN": 2.33, "PBEsol": 2.1, "LDA": 2.15, "HSE06": 3.99}}, "monoclinic (P2₁/c)": {"search": "PET-MAD relaxed 51 starts, of which 51 kept this phase, and r²SCAN+rVV10 refined 2.", "r²SCAN+rVV10": {"a_b_c_A": [5.312, 5.156, 5.253], "angles_deg": [90.0, 90.0, 99.0], "volume_per_cation_site_A3": 35.52, "by_element": {"Ce": {"coordination": 6.7, "bond_A": 2.253, "bader_charge_e": 2.41}, "Zr": {"coordination": 6.7, "bond_A": 2.145, "bader_charge_e": 2.68}, "O": {"coordination": 3.4, "bond_A": 2.151, "bader_charge_e": -1.33}}}, "r²SCAN": {"a_b_c_A": [5.36, 5.184, 5.241], "angles_deg": [90.0, 90.0, 99.3]}, "PBEsol": {"a_b_c_A": [5.323, 5.158, 5.227], "angles_deg": [90.0, 90.0, 99.5]}, "LDA": {"a_b_c_A": [5.263, 5.115, 5.201], "angles_deg": [90.0, 90.0, 99.4]}, "gap_eV": {"r²SCAN+rVV10": 2.48, "r²SCAN": 2.43, "PBEsol": 2.2, "LDA": 2.27, "HSE06": 4.09}, "last_filled_and_first_empty_levels'_shifts_from_the_polar_phase_eV": {"HSE06": [-0.02, 0.08]}}, "antipolar orthorhombic (Pbca)": {"search": "PET-MAD relaxed 51 starts, of which 51 kept this phase, and r²SCAN+rVV10 refined 2.", "r²SCAN+rVV10": {"a_b_c_A": [5.277, 5.061, 5.11], "volume_per_cation_site_A3": 34.12, "by_element": {"Ce": {"coordination": 6.8, "bond_A": 2.265, "bader_charge_e": 2.41}, "Zr": {"coordination": 6.8, "bond_A": 2.152, "bader_charge_e": 2.69}, "O": {"coordination": 3.4, "bond_A": 2.155, "bader_charge_e": -1.34}}}, "r²SCAN": {"a_b_c_A": [5.287, 5.075, 5.124]}, "PBEsol": {"a_b_c_A": [5.264, 5.051, 5.097]}, "LDA": {"a_b_c_A": [5.226, 5.017, 5.057]}, "gap_eV": {"r²SCAN+rVV10": 2.53, "r²SCAN": 2.47, "PBEsol": 2.24, "LDA": 2.31, "HSE06": 4.13}, "last_filled_and_first_empty_levels'_shifts_from_the_polar_phase_eV": {"HSE06": [-0.12, 0.02]}}, "tetragonal (P4₂/nmc)": {"search": "PET-MAD relaxed 51 starts, of which 51 kept this phase, and r²SCAN+rVV10 refined 2.", "r²SCAN+rVV10": {"a_b_c_A": [5.216, 5.103, 5.106], "volume_per_cation_site_A3": 33.97, "by_element": {"Ce": {"coordination": 7.6, "bond_A": 2.292, "bader_charge_e": 2.42}, "Zr": {"coordination": 6.7, "bond_A": 2.159, "bader_charge_e": 2.7}, "O": {"coordination": 3.4, "bond_A": 2.166, "bader_charge_e": -1.34}}, "rms_shift_from_the_pure_phase_A": 0.06, "share_of_Hf_and_Zr_with_eight_bonds_of_those_that_vacancies_allow": 1}, "r²SCAN": {"a_b_c_A": [5.244, 5.114, 5.116]}, "PBEsol": {"a_b_c_A": [5.191, 5.089, 5.092]}, "LDA": {"a_b_c_A": [5.123, 5.051, 5.056]}, "gap_eV": {"r²SCAN+rVV10": 2.75, "r²SCAN": 2.69, "PBEsol": 2.47, "LDA": 2.56, "HSE06": 4.29}, "last_filled_and_first_empty_levels'_shifts_from_the_polar_phase_eV": {"HSE06": [-0.2, 0.1]}}, "non-polar orthorhombic (Pbcn)": {"search": "PET-MAD relaxed 51 starts, of which 51 kept this phase, and r²SCAN+rVV10 refined 2.", "not_found": "In r²SCAN+rVV10 it relaxed to a structure nearer to the tetragonal phase. It ended 0.06 Å rms from the pure tetragonal phase, with 0 atoms over 0.7 Å from its sites, and 3% of the way to the monoclinic phase. That end lies at +16.4 meV per formula unit from the polar phase."}}, "r²SCAN+rVV10_structure_of_the_polar_phase": {"cell_A": [[10.577, 0.0, 0.0], [0.0, 10.175, 0.0], [0.0, 0.0, 10.22]], "fractional_positions": {"Ce": "0.0104 0.0012 0.0055; 0.2403 0.5028 0.2544", "Zr": "0.0149 0.0093 0.4996; 0.9829 0.2436 0.2526; 0.9836 0.2427 0.7512; 0.0144 0.5098 0.9976; 0.0131 0.5091 0.5034; 0.9838 0.7388 0.2512; 0.9851 0.7395 0.7462; 0.2383 0.0093 0.2532; 0.2341 0.0095 0.7480; 0.2654 0.2386 0.9951; 0.2657 0.2397 0.5023; 0.2345 0.5081 0.7506; 0.2673 0.7402 0.0000; 0.2661 0.7461 0.5035; 0.5161 0.0075 0.9979; 0.5166 0.0101 0.4998; 0.4862 0.2398 0.2470; 0.4852 0.2420 0.7501; 0.5153 0.5080 0.9984; 0.5154 0.5105 0.4995; 0.4871 0.7458 0.2500; 0.4850 0.7423 0.7500; 0.7348 0.0100 0.2493; 0.7343 0.0085 0.7487; 0.7630 0.2453 0.0000; 0.7651 0.2428 0.5002; 0.7336 0.5093 0.2500; 0.7334 0.5083 0.7476; 0.7639 0.7381 0.9975; 0.7649 0.7437 0.4997", "O": "0.1373 0.1450 0.1287; 0.1158 0.1460 0.3766; 0.1333 0.1441 0.6249; 0.1203 0.1481 0.8714; 0.0617 0.4077 0.1767; 0.1763 0.4070 0.4440; 0.0633 0.4126 0.6859; 0.1845 0.4110 0.9332; 0.1283 0.6512 0.1218; 0.1137 0.6469 0.3804; 0.1351 0.6436 0.6260; 0.1157 0.6422 0.8732; 0.0723 0.9091 0.1978; 0.1870 0.9151 0.4380; 0.0661 0.9097 0.6810; 0.1880 0.9053 0.9250; 0.3861 0.1017 0.1241; 0.3681 0.1103 0.3755; 0.3849 0.1077 0.6244; 0.3668 0.1043 0.8734; 0.3211 0.3307 0.1711; 0.4250 0.3503 0.4196; 0.3162 0.3398 0.6803; 0.4330 0.3407 0.9267; 0.3914 0.6132 0.1223; 0.3714 0.6169 0.3810; 0.3846 0.6069 0.6272; 0.3657 0.6059 0.8754; 0.3182 0.8415 0.1799; 0.4332 0.8473 0.4277; 0.3186 0.8417 0.6803; 0.4357 0.8397 0.9290; 0.6334 0.1442 0.1249; 0.6159 0.1452 0.3756; 0.6351 0.1442 0.6255; 0.6136 0.1431 0.8753; 0.5655 0.4099 0.1771; 0.6804 0.4094 0.4292; 0.5658 0.4087 0.6768; 0.6813 0.4095 0.9265; 0.6363 0.6442 0.1259; 0.6163 0.6454 0.3757; 0.6341 0.6443 0.6253; 0.6153 0.6430 0.8749; 0.5709 0.9096 0.1777; 0.6833 0.9099 0.4266; 0.5671 0.9095 0.6777; 0.6852 0.9088 0.9276; 0.8782 0.1150 0.1309; 0.8653 0.1071 0.3772; 0.8849 0.1076 0.6254; 0.8588 0.1132 0.8724; 0.8143 0.3440 0.1800; 0.9304 0.3431 0.4290; 0.8166 0.3426 0.6773; 0.9326 0.3402 0.9311; 0.8822 0.6067 0.1245; 0.8646 0.6081 0.3749; 0.8825 0.6074 0.6243; 0.8644 0.6012 0.8734; 0.8250 0.8489 0.1699; 0.9325 0.8414 0.4304; 0.8168 0.8418 0.6773; 0.9305 0.8285 0.9220"}}, "run_times": ["one phase's search with PET-MAD, and its r²SCAN+rVV10 relaxations in our DFT code, 20 runs (96 atoms): 172 to 484 s each on 4 vCPUs (AMD EPYC).", "tighter r²SCAN+rVV10 relaxations of the phases in our DFT code, 12 runs (96 atoms): 48 to 168 s each on 8 vCPUs (AMD EPYC, Intel Xeon).", "r²SCAN+rVV10 single points in our DFT code, with a search for lower electronic states and Bader charges (96 atoms): 974 s on 16 vCPUs (AMD EPYC).", "the phases, bands and saddle relaxed again in r²SCAN, in our DFT code, with steps from PET-MAD (96 atoms): 2,592 s on 8 vCPUs (Intel Xeon).", "tighter r²SCAN relaxations of the phases in our DFT code (96 atoms): 1,256 s on 8 vCPUs (Intel Xeon).", "r²SCAN single points in our DFT code, with a search for lower electronic states (96 atoms): 322 s on 16 vCPUs (AMD EPYC).", "the phases, bands and saddle relaxed again in PBEsol, in our DFT code, with steps from PET-MAD (96 atoms): 1,131 s on 8 vCPUs (AMD EPYC).", "tighter PBEsol relaxations of the phases in our DFT code (96 atoms): 928 s on 8 vCPUs (Intel Xeon).", "PBEsol single points in our DFT code, with a search for lower electronic states (96 atoms): 695 s on 16 vCPUs (Intel Xeon).", "the phases, bands and saddle relaxed again in LDA, in our DFT code, with steps from PET-MAD (96 atoms): 2,259 s on 8 vCPUs (Intel Xeon).", "tighter LDA relaxations of the phases in our DFT code (96 atoms): 105 s on 8 vCPUs (AMD EPYC).", "LDA single points in our DFT code, with a search for lower electronic states (96 atoms): 294 s on 16 vCPUs (Intel Xeon).", "HSE06 single points in our DFT code, with a search for lower electronic states (96 atoms): 3,914 s on 16 vCPUs (Intel Xeon).", "r²SCAN+rVV10 single points in our DFT code, with a search for lower electronic states, 2 runs (96 atoms): 156 to 202 s each on 8 vCPUs (AMD EPYC)."]}